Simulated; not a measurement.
{"formula": "LiFeP2O7", "space_group": "C2", "property": "electric field gradients and quadrupole couplings", "method": {"name": "r²SCAN+U (U = 2.5 eV on Fe)", "program": "dft", "known_error": "In our tests on 74 crystals, none a known magnet or with a U, 83 quadrupole couplings lay typically 10% from the measured ones, but small ones can be far off, and in four salts with nearly degenerate d orbitals Fe's Mössbauer splittings were mostly 1.6 to 3 times too large."}, "notes": ["The gradients are for atoms at rest. Vzz is the tensor's principal value of largest size. A coupling is the size of eQVzz/h, for the isotope's tabulated quadrupole moment Q (Stone, IAEA, INDC(NDS)-0833, 2021). A site's number counts its element's sites in the structure's order.", "The gradients are those of the magnetic state, whose order, uneven filling of the orbitals or slight distortion can give a site a gradient or an asymmetry that the structure's symmetry forbids. Where it makes a site's atoms differ, the largest is given. An NQR line leaves out the hyperfine field of that order, which would split it.", "The remaining notes are on the crystal's structure and ground state.", "In our tests on oxides, the gap in r²SCAN with a U missed measured ones by 0.5 eV on average, and was about as often too wide as too narrow.", "r²SCAN+U can choose the wrong magnetic order, or give one to a crystal that really has none."], "structure": {"cell": {"a": 6.523, "b": 8.125, "c": 4.511, "beta": 103.65}, "sites": [["Li", "2a", 0, 0, 0], ["Fe", "2a", 0, 0.3753, 0], ["P", "4c", 0.2084, 0.7101, 0.4102], ["O", "2b", 0, 0.7753, 0.5], ["O", "4c", 0.1275, 0.1937, 0.2885], ["O", "4c", 0.1701, 0.5449, 0.2536], ["O", "4c", 0.2492, 0.8467, 0.1991]], "relaxed_in": "r²SCAN+U (U = 2.5 eV on Fe)", "starting_structure": "a calculated one from the Materials Project"}, "values": {"sites": {"Li": {"Vzz_1e21_V_per_m2": 0.191, "asymmetry": 0.67, "Vzz_axis": "at 80° to its shortest bond (to O)", "isotope": "7Li", "quadrupole_coupling_size_MHz": 0.185, "highest_NQR_line_MHz": 0.099}, "Fe": {"Vzz_1e21_V_per_m2": 2.6, "asymmetry": 0.23}, "P": {"Vzz_1e21_V_per_m2": 5.53, "asymmetry": 0.08}, "O1": {"Vzz_1e21_V_per_m2": 13.9, "asymmetry": 0.33, "isotope": "17O", "quadrupole_coupling_size_MHz": 8.6, "highest_NQR_line_MHz": 2.53}, "O2": {"Vzz_1e21_V_per_m2": 9.57, "asymmetry": 0.44, "isotope": "17O", "quadrupole_coupling_size_MHz": 5.93, "highest_NQR_line_MHz": 1.72}, "O3": {"Vzz_1e21_V_per_m2": 10.2, "asymmetry": 0.29, "isotope": "17O", "quadrupole_coupling_size_MHz": 6.34, "highest_NQR_line_MHz": 1.87}, "O4": {"Vzz_1e21_V_per_m2": 9.58, "asymmetry": 0.42, "isotope": "17O", "quadrupole_coupling_size_MHz": 5.93, "highest_NQR_line_MHz": 1.72}}}, "ground_state": {"method": "r²SCAN+U", "program": "dft", "energy_above_hull_meV_per_atom": 0, "magnetic_order": "antiferromagnetic"}, "run_times": {"this_property": ["r²SCAN+U single point with electric field gradients (22 atoms, 180 k-points, spin-polarised): 35 s on 16 vCPUs (Intel Xeon)."]}}